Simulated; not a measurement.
{"formula": "PrPd2Ge", "space_group": "Pnma", "property": "electric field gradients and quadrupole couplings", "method": {"name": "r²SCAN", "program": "our DFT code", "known_error": "In our tests on 74 crystals, 83 quadrupole couplings of various elements lay typically 10% from the measured ones, and within 25% four times in five, though small ones can be far off."}, "notes": ["The gradients are for atoms at rest. Vzz is the tensor's principal value of largest size. A coupling is the size of eQVzz/h, for the isotope's tabulated quadrupole moment Q (Stone, IAEA, INDC(NDS)-0833, 2021).", "The gradient at Pd is what is left of large parts that cancel. In our repeats of gradients over 0.3 × 10²¹ V/m² that passed our other checks, our DFT code's and VASP's sizes differed by over a quarter at 3 of 36 sites of Pd and 12 of 55 of Pt.", "In our tests on five metals of lanthanides with 4f in the core, each relaxed in both codes, our DFT code's and VASP's gradients at atoms other than the lanthanide and Pt differed by up to a quarter, and small ones and their asymmetries by more.", "Any hyperfine field from the 4f moments of Pr is left out.", "The remaining notes are on the crystal's structure and ground state.", "Pr is calculated as trivalent, with its 4f electrons held in the core, so their moment and levels are left out. Its PAW file is pslibrary's, regenerated with an added f projector that was set by agreement with VASP."], "caution": "Some of these results are doubtful; see the notes after them.", "structure": {"cell": {"a": 7.683, "b": 7.02, "c": 5.77}, "sites": [["Pr", "4c", 0.033, 0.25, 0.15], ["Pd", "8d", 0.1761, 0.0526, 0.5891], ["Ge", "4c", 0.3763, 0.25, 0.8482]], "relaxed_in": "r²SCAN", "starting_structure": "a calculated one from the Materials Project"}, "values": {"sites": {"Pr": {"Vzz_1e21_V_per_m2": null}, "Pd": {"Vzz_1e21_V_per_m2": -6.98, "asymmetry": 0.74, "isotope": "105Pd", "quadrupole_coupling_size_MHz": 111, "highest_NQR_line_MHz": 30.8}, "Ge": {"Vzz_1e21_V_per_m2": 5.06, "asymmetry": 0.94, "Vzz_axis": "at 57° to its shortest bond (to Pd)", "isotope": "73Ge", "quadrupole_coupling_size_MHz": 24.0, "highest_NQR_line_MHz": 3.69}}}, "ground_state": {"method": "r²SCAN", "program": "our DFT code", "energy_above_hull_meV_per_atom": 0, "magnetic_order_without_4f_moments": "none"}, "notes_on_the_results": {"notes": ["In 10²¹ V/m², Vzz comes out as +8.04 (asymmetry 0.40) at Pr. That isn't given as a value, since the 4f electrons are frozen as a round shell, which leaves out their own gradient.", "By Löwdin's projections, Ge's p orbital along the axis of Vzz holds 0.98 electrons, and the two across it 1.06 each on average. These counts move charge from anions to cations, so they compare only between sites with like neighbours, and to about 0.03 electron. In our tests an imbalance of under 0.2 electron followed the gradient poorly.", "At Pd, a coarser mesh of k-points may change the gradient by up to a quarter, or by 0.04 × 10²¹ V/m² where it is small.", "Where the asymmetry is near 1, Vzz's sign and axis say little."]}, "run_times": {"this_property": ["Our DFT code, r²SCAN single point with electric field gradients, 2 runs (16 atoms): 19 s (300 k-points) and 29 s (576 k-points) on 16 vCPUs (AMD EPYC).", "Our DFT code, r²SCAN single point (16 atoms, 300 k-points): 25 s on 16 vCPUs (AMD EPYC).", "Together these used 19 vCPU-minutes."]}}